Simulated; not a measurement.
{"formula": "PrTeCl", "space_group": "P4/nmm", "property": "large polarons", "method": {"name": "r²SCAN+rVV10, by Fröhlich's model and Feynman's solution of it, from the band masses, the Born charges and the vibrations at Γ, with the response to a field in r²SCAN", "program": "our DFT code", "known_error": "In our tests on six simple semiconductors and halides, the electrons' coupling lay within 20% of the value that follows from measurements in five (listed by Devreese, arXiv:cond-mat/0004497) and was half of it in CuCl (whose measured phonon we took from memory), and holes, edges of d or f bands and compounds of Pb, Bi or Po weren't tested; none of those tests used our PAW files with 4f in the core."}, "notes": ["Spin–orbit coupling is left out. Where an edge is made of the levels of Te, other than s levels, it can change that carrier's mass severalfold, and the other values change with the mass.", "With 4f held in the core, the band edges are those of the other electrons, and the real crystal may have a 4f level between them.", "Masses are in electron masses, at the polar phonons' energy from each band edge, and α is the Fröhlich coupling. The model leaves out short-range forces, which can trap a carrier whatever its α.", "The remaining notes are on the crystal's structure and ground state.", "Pr is calculated as trivalent, with its 4f electrons held in the core, so their moment and levels are left out. Its PAW file is pslibrary's, regenerated with an added f projector that was set by agreement with VASP.", "With spin–orbit coupling a gap in r²SCAN+rVV10 is usually too narrow, so it needn't be nearer the real one than the gap without.", "The ground state's values with spin–orbit coupling are our DFT code's without it, plus the changes that VASP finds in r²SCAN, since our DFT code can't add it with our PAW files that hold 4f electrons in the core."], "caution": "Some of these results are doubtful; see the notes after them.", "structure": {"origin_choice": 2, "cell": {"a": 4.484, "c": 8.239}, "sites": [["Pr", "2c", 0.25, 0.25, 0.2397], ["Te", "2c", 0.25, 0.25, 0.6363], ["Cl", "2a", 0.75, 0.25, 0]], "relaxed_in": "r²SCAN+rVV10", "starting_structure": "a calculated one from the Materials Project"}, "values": {"electron_frohlich_coupling": 0.955, "electron_polaron_binding_meV": 22, "electron_polaron_mass_m_e": 0.46, "hole_frohlich_coupling": 1.07, "hole_polaron_binding_meV": 26, "hole_polaron_mass_m_e": 0.53, "mean_longitudinal_polar_phonon_meV": 23}, "ground_state": {"method": "r²SCAN+rVV10", "program": "our DFT code", "energy_above_hull_meV_per_atom": 0, "magnetic_order_without_4f_moments": "none"}, "notes_on_the_results": {"notes": ["ε∞ is 8.10 and ε₀ is 16.2, and 1/ε∞ − 1/ε₀, as a mean over directions, is 0.0617. The longitudinal polar modes that screen most lie between 14 and 30 meV.", "Electrons, at Γ: the conductivity mass is 0.38, and α uses ⟨√m⟩² = 0.40. Summed over the polar modes, α is 0.96, and with a mean phonon of 23 meV the length √(ħ/2mω) is 20.2 Å. The polaron is bound by 22.5 meV, and its mass is 0.46.", "Holes, at Γ: the conductivity mass is 0.42, and α uses ⟨√m⟩² = 0.51, over 2 bands. Summed over the polar modes, α is 1.07, and with a mean phonon of 23 meV the length √(ħ/2mω) is 17.9 Å. The polaron is bound by 25.5 meV, and its mass is 0.53. With the band's anisotropy, the coupling is taken to add to the polaron's mass as α = 1.36 would in a round band. By direction and band, the masses run from about 0.14 to 2.0 or more, so one mass stands for them only roughly.", "With so narrow a calculated gap, ε∞ and a light band's mass can be far off, and the polarons' values with them.", "The remaining notes are on the crystal's structure and ground state.", "The ground state's band edges weren't searched for again with spin–orbit coupling, so its gap with that may be too wide.", "At its size, the gap in r²SCAN+rVV10 is typically 20 to 40% too narrow, by our tests, and can be under half the real one."]}, "run_times": {"this_property": ["Our DFT code, r²SCAN+rVV10 finite-difference Γ-point phonons with their ground state (6 atoms, 216 k-points): 59 s on 16 vCPUs (AMD EPYC).", "Our DFT code, r²SCAN DFPT permittivity and Born charges with their ground state (6 atoms, 216 k-points, 288-point k-mesh for the field's response in a reduced basis, 1,440-point k-mesh for the sum of the electric susceptibility): 99 s on 16 vCPUs (AMD EPYC).", "Our DFT code, r²SCAN+rVV10 single point with band energies (6 atoms, 128 k-points, bands at 49 k-points): 11 s on 4 vCPUs (Intel Xeon).", "Together these used 43 vCPU-minutes."]}}